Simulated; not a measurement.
{"material": "amorphous C₆₅H₂₂Si₁₃ at 2.106 g/cm³", "family": "covalent amorphous films", "design": {"base": "C", "second": "Si", "second_percent": 13, "third": "H", "third_percent": 22, "fourth": null, "fourth_percent": 0, "packing": 78}, "nominal_atomic_percent": {"C": 65.0, "H": 22.0, "Si": 13.0}, "method": "One cell of this glass, which learned potentials quenched from the melt and DFT then relaxed. One cell's values scatter about the glass's. Springs hindered gas molecules from forming while it was hot, and where there is Si they also hinder any O from bonding to C or H. The density is an input. So fast a quench leaves far more dangling bonds than a real film has, and the composition may really crystallise or unmix. VASP then calculated the cells in r²SCAN+rVV10 at one k-point, without spin. A cell counts as relaxed if no force is over 0.15 eV/Å. A learned potential proposes how the ions follow a strain or a field, and directions in which it slides are pinned. That can leave one cell's modulus a fifth too high. The moduli are Voigt's averages, an upper bound. Neighbours are counted within 0.4 Å of the sum of their covalent radii but not across four-membered rings, and their means are over the atoms other than hydrogen. The mean bond length averages each kind of bond's median, and leaves out bonds to hydrogen. The formation energy is from the elements' crystals and molecules, whose runs had their own cutoff and k-meshes, with no correction. The electrons' responses are plain r²SCAN's. The spectrum is of independent electrons on a finer mesh, with the empty bands raised by HSE06's shift. The index is at 633 nm, from ε∞ in a finite field, with that spectrum's dispersion. A defect's absorption can pull a cell's index below √ε∞.", "check_against_measurements": {"summary": "Against measurements on deposited films, at their measured densities, this method's mean error, and its root-mean-square error in a change, were: Young's modulus 15% high and 31% (9 cases, and 4 with no value); index 31% high and 76% (10 cases, and 7 with no value); dielectric constant κ 4% low and 23% (13 cases, and 1 with no value). Over amorphous materials of all sorts, they were 1% high and 2% for 50 bond lengths, and 1% high and 13% for 53 coordination numbers. The index did no better than predicting no change. No formation energy or thermal conductivity was compared.", "properties": {"Young's modulus": {"bar": "missed, with an error in a change of 31%, against a bar of 22% and 143% for predicting no change", "least_change_taken_as_resolved": "37%"}, "dielectric constant κ": {"bar": "missed, with an error in a change of 23%, against a bar of 15% and 40% for predicting no change", "least_change_taken_as_resolved": "27%"}, "mean bond length": {"bar": "missed, with an error in a change of 2.7% among films, against a bar of 2% and 22% for predicting no change", "least_change_taken_as_resolved": "4%"}, "mean coordination number": {"bar": "missed, with an error in a change of 13% (15% among films), against a bar of 10% and 69% for predicting no change", "least_change_taken_as_resolved": "17%"}}, "failed": {"refractive index": "an error in a change of 76%, against a bar of 3.5% and 18% for predicting no change"}}, "atoms_in_the_cell": {"C": 76, "H": 26, "Si": 15}, "density_g_per_cm3": 2.106, "youngs_modulus_gpa": 172.955, "mean_coordination": 3.385, "mean_bond_length_angstrom": 1.618, "formation_energy_ev_per_atom": 0.322, "pressure_gpa": -0.767, "bulk_modulus_gpa": 110.186, "shear_modulus_gpa": 69.83, "hse06_gap_between_levels_at_gamma_ev": 0.44, "failures": ["It gave no response to a field. The electrons didn't reach self-consistency."], "structure_from_the_learned_potential": {"cubic_cell_side_angstrom": 10.236, "positions_angstrom": {"C": [[7.256, 4.867, 9.728], [5.442, 2.132, 7.976], [1.663, 10.227, 6.129], [6.566, 1.114, 2.078], [0.686, 0.83, 5.494], [0.167, 8.577, 10.16], [6.377, 2.283, 0.079], [8.703, 1.964, 5.581], [6.244, 8.915, 3.031], [9.71, 7.06, 7.341], [1.401, 9.737, 7.449], [5.166, 8.892, 5.412], [1.35, 5.297, 2.009], [9.085, 2.75, 4.472], [8.555, 10.055, 9.731], [0.049, 9.816, 7.937], [2.872, 9.937, 5.432], [3.751, 9.074, 7.535], [1.986, 1.236, 2.06], [7.429, 2.041, 6.25], [6.401, 8.219, 5.882], [1.577, 8.271, 0.149], [5.581, 5.557, 6.967], [4.035, 8.346, 9.878], [3.907, 9.828, 1.833], [1.006, 2.854, 0.202], [0.909, 1.409, 4.232], [9.292, 0.088, 7.053], [0.636, 5.828, 5.547], [1.737, 5.983, 7.719], [0.029, 2.448, 3.757], [4.481, 5.119, 3.287], [0.4, 3.093, 2.516], [7.573, 4.347, 0.733], [6.619, 4.083, 8.745], [7.059, 7.389, 1.152], [7.594, 8.594, 6.573], [8.857, 7.165, 5.056], [4.793, 8.689, 8.527], [2.927, 0.016, 4.033], [3.98, 9.303, 6.14], [9.903, 6.311, 4.674], [4.964, 8.762, 3.898], [3.918, 9.619, 3.214], [5.881, 8.243, 1.666], [7.916, 9.914, 6.943], [6.702, 4.501, 7.321], [7.965, 6.955, 2.095], [9.652, 1.005, 6.069], [6.544, 3.333, 6.228], [7.08, 2.458, 2.3], [5.564, 9.971, 8.847], [6.476, 4.211, 4.857], [2.597, 8.691, 9.565], [10.038, 2.702, 9.845], [3.363, 3.281, 10.017], [6.992, 0.817, 6.914], [1.994, 3.745, 9.907], [7.048, 3.085, 1.05], [0.184, 4.55, 2.131], [9.734, 3.215, 8.496], [0.552, 6.272, 6.868], [3.059, 0.652, 1.286], [1.969, 0.906, 3.453], [4.849, 9.127, 0.809], [1.169, 2.334, 1.604], [2.51, 9.224, 8.181], [5.02, 4.184, 4.402], [6.599, 0.126, 3.034], [5.126, 2.782, 6.683], [9.832, 9.503, 9.234], [6.098, 1.052, 0.67], [6.073, 2.821, 9.033], [5.909, 0.77, 7.851], [8.734, 7.559, 6.414], [5.544, 10.188, 10.217]], "H": [[3.101, 7.261, 2.213], [4.799, 2.003, 5.99], [1.488, 3.311, 5.88], [7.747, 9.325, 9.661], [2.276, 5.11, 7.347], [4.739, 3.14, 4.166], [9.499, 4.285, 8.518], [8.884, 9.184, 3.409], [3.556, 2.414, 9.366], [0.348, 3.092, 7.824], [8.227, 0.697, 9.192], [2.941, 0.642, 0.208], [2.442, 6.806, 7.559], [10.007, 6.059, 3.636], [5.159, 5.1, 2.43], [5.218, 7.412, 1.963], [6.931, 0.471, 4.014], [9.27, 2.171, 0.147], [8.651, 0.051, 0.557], [4.524, 5.806, 0.901], [8.861, 2.726, 8.075], [0.849, 7.906, 2.689], [7.684, 4.97, 7.173], [3.087, 6.978, 4.747], [4.127, 4.017, 9.77], [9.84, 8.548, 0.857]], "Si": [[3.894, 6.401, 9.939], [1.708, 7.174, 1.731], [7.939, 8.049, 3.611], [9.68, 6.959, 9.238], [6.2, 6.327, 5.409], [3.77, 2.575, 1.561], [7.353, 6.717, 9.652], [4.242, 4.422, 6.153], [7.737, 3.67, 3.615], [2.004, 4.52, 5.201], [4.423, 6.838, 4.11], [1.638, 5.575, 9.544], [8.589, 5.164, 2.052], [5.476, 6.868, 8.311], [2.771, 4.39, 2.939]]}}, "structure_relaxed_by_dft": {"cubic_cell_side_angstrom": 10.236, "positions_angstrom": {"C": [[7.279, 4.822, 9.702], [5.429, 2.082, 7.97], [1.654, 0.001, 6.12], [6.55, 1.105, 2.091], [0.664, 0.811, 5.454], [0.167, 8.572, 10.148], [6.383, 2.254, 0.078], [8.679, 1.948, 5.533], [6.244, 8.894, 3.039], [9.696, 7.094, 7.335], [1.402, 9.802, 7.459], [5.147, 8.867, 5.444], [1.352, 5.297, 1.994], [9.064, 2.73, 4.437], [8.552, 10.064, 9.766], [0.044, 9.842, 7.928], [2.861, 9.918, 5.421], [3.749, 9.12, 7.557], [1.96, 1.148, 2.024], [7.406, 2.023, 6.207], [6.375, 8.174, 5.943], [1.593, 8.309, 0.162], [5.552, 5.509, 6.981], [4.045, 8.359, 9.893], [3.96, 9.808, 1.851], [1.028, 2.892, 0.137], [0.857, 1.352, 4.169], [9.284, 0.093, 7.033], [0.624, 5.802, 5.572], [1.776, 6.282, 7.698], [10.219, 2.4, 3.681], [4.474, 5.107, 3.283], [0.405, 3.09, 2.488], [7.589, 4.327, 0.714], [6.625, 4.031, 8.723], [7.082, 7.358, 1.149], [7.571, 8.57, 6.6], [8.852, 7.159, 5.059], [4.795, 8.688, 8.525], [2.911, 10.202, 4.022], [3.978, 9.299, 6.145], [9.867, 6.256, 4.701], [4.968, 8.715, 3.909], [3.928, 9.577, 3.223], [5.902, 8.224, 1.669], [7.904, 9.915, 6.934], [6.695, 4.46, 7.303], [7.983, 6.924, 2.101], [9.63, 0.994, 6.033], [6.517, 3.318, 6.216], [7.072, 2.461, 2.304], [5.593, 9.959, 8.847], [6.451, 4.204, 4.856], [2.608, 8.763, 9.596], [10.043, 2.657, 9.838], [3.354, 3.341, 10.11], [6.982, 0.795, 6.836], [1.98, 3.801, 9.823], [7.046, 3.073, 1.055], [0.182, 4.537, 2.144], [9.714, 3.09, 8.457], [0.574, 6.357, 6.854], [3.141, 0.645, 1.31], [1.927, 0.824, 3.412], [4.886, 9.113, 0.819], [1.297, 2.368, 1.571], [2.528, 9.312, 8.211], [4.983, 4.175, 4.423], [6.558, 0.125, 3.047], [5.112, 2.745, 6.664], [9.824, 9.515, 9.228], [6.125, 1.031, 0.668], [6.073, 2.787, 9.028], [5.923, 0.75, 7.831], [8.708, 7.559, 6.417], [5.571, 10.171, 10.217]], "H": [[3.127, 7.247, 2.189], [4.781, 1.966, 5.966], [1.376, 3.212, 5.792], [7.757, 9.315, 9.785], [2.613, 5.823, 7.17], [4.732, 3.129, 4.145], [9.6, 4.183, 8.404], [8.91, 9.188, 3.383], [3.612, 2.496, 9.453], [0.282, 2.829, 7.763], [8.168, 0.673, 9.206], [3.092, 0.688, 0.221], [2.089, 7.312, 7.87], [9.957, 5.963, 3.67], [5.124, 5.032, 2.405], [5.241, 7.387, 1.95], [6.844, 0.475, 4.044], [9.316, 2.098, 0.176], [8.707, 0.124, 0.575], [4.616, 5.839, 0.889], [8.782, 2.656, 8.1], [0.872, 7.916, 2.713], [7.676, 4.933, 7.128], [3.08, 6.956, 4.728], [4.157, 4.069, 9.961], [9.849, 8.591, 0.858]], "Si": [[3.973, 6.431, 9.937], [1.717, 7.182, 1.726], [7.972, 8.036, 3.596], [9.675, 6.98, 9.223], [6.168, 6.302, 5.432], [3.391, 2.622, 1.643], [7.386, 6.679, 9.626], [4.203, 4.368, 6.191], [7.706, 3.645, 3.607], [1.967, 4.464, 5.266], [4.425, 6.816, 4.101], [1.742, 5.597, 9.446], [8.595, 5.141, 2.04], [5.513, 6.861, 8.272], [2.74, 4.454, 3.007]]}}, "run_times": ["melt and quenches on learned NEPs in LAMMPS, and an anneal on PET-MAD-S 1.6, 6 runs (117 to 120 atoms): 5,573 to 6,009 s each on 4 vCPUs (AMD EPYC).", "r²SCAN+rVV10 relaxation in VASP, 5 runs (117 to 120 atoms): 386 to 684 s each on 16 vCPUs (AMD EPYC, Intel Xeon).", "a step, with no result, 4 runs: 47 to 3,603 s each on 16 vCPUs (AMD EPYC, Intel Xeon).", "r²SCAN+rVV10 elastic constants in VASP, 5 runs (117 to 120 atoms): 621 to 948 s each on 16 vCPUs (AMD EPYC, Intel Xeon).", "HSE06 levels in VASP, 4 runs (117 to 120 atoms): 79 to 207 s each on 16 vCPUs (AMD EPYC).", "r²SCAN optical spectrum in VASP, 4 runs (117 to 120 atoms): 260 to 521 s each on 16 vCPUs (AMD EPYC)."]}